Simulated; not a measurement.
{"formula": "YSc2ZrSb2", "space_group": "I4mm", "property": "Bader charges", "method": {"name": "r²SCAN, with Bader's analysis of the density", "program": "our DFT code", "known_error": "In our tests on over 100 crystals, our DFT code's and VASP's mean charges of an element differed by 0.01 e in the median, and by about 0.3 e at most, in perchlorates, where our DFT code's match a calculation with all the electrons."}, "notes": ["A Bader charge is not an oxidation state: in a salt it's usually smaller, and in an alloy it also counts how the atoms share the space.", "Our own script averages the atoms' charges, and gives any maximum of the density on a bond between two like atoms of a non-metal or metalloid to those atoms.", "Electrons between the atoms, as in an electride, count as an atom's unless the density has a maximum there.", "The values leave out spin–orbit coupling."], "caution": "The crystal's structure or ground state is in some doubt; see the notes after the results.", "structure": {"cell": {"a": 4.228, "c": 16.202}, "sites": [["Y", "2a", 0, 0, 0], ["Sc", "4b", 0, 0.5, 0.184], ["Zr", "2a", 0, 0, 0.3579], ["Sb", "2a", 0, 0, 0.5487], ["Sb", "2a", 0, 0, 0.8138]], "relaxed_in": "r²SCAN", "starting_structure": "a calculated one from the Open Quantum Materials Database"}, "values": {"mean_charges_e": {"Y": 1.52, "Sc": 0.99, "Zr": 0.81, "Sb": -2.15}, "mean_basin_volumes_Å3": {"Y": 17.3, "Sc": 15.1, "Zr": 22.8, "Sb": 37.2}}, "ground_state": {"method": "r²SCAN", "program": "our DFT code", "energy_above_hull_meV_per_atom": 80, "magnetic_order": "ferromagnetic", "kind_of_order_is_decided_in_this_method": false}, "notes_on_the_results": {"notes": ["The remaining notes are on the crystal's structure and ground state.", "The magnetic order is undecided, since the lowest states are too close to rank with confidence. DFT often gives a metal weak moments that the real one lacks, so this one's may not be real."]}, "run_times": {"this_property": ["Our DFT code, r²SCAN single point with Bader charges (6 atoms, 576 k-points, spin-polarised): 2.0 min on 4 vCPUs (Intel Xeon)."]}}